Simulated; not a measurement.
{"formula": "RhAsSe", "space_group": "P2_13", "property": "Bader charges", "method": {"name": "r²SCAN, with Bader's analysis of the density", "program": "our DFT code", "known_error": "In our tests on over 100 crystals, our DFT code's and VASP's mean charges of an element differed by 0.01 e in the median, and by about 0.3 e at most, in perchlorates, where our DFT code's match a calculation with all the electrons."}, "notes": ["A Bader charge is not an oxidation state: in a salt it's usually smaller, and in an alloy it also counts how the atoms share the space.", "Our own script averages the atoms' charges, and gives any maximum of the density on a bond between two like atoms of a non-metal or metalloid to those atoms."], "values": {"mean_charges_e": {"Rh": 0.08, "As": 0.21, "Se": -0.3}, "mean_basin_volumes_Å3": {"Rh": 16.1, "As": 17.4, "Se": 19.7}}, "structure": {"cell": {"a": 5.969}, "sites": [["Rh", "4a", 0.005, 0.005, 0.005], ["As", "4a", 0.6182, 0.6182, 0.6182], ["Se", "4a", 0.3828, 0.3828, 0.3828]], "relaxed_in": "r²SCAN", "starting_structure": "a calculated one from the Materials Project"}, "ground_state": {"method": "r²SCAN", "program": "our DFT code", "energy_above_hull_meV_per_atom": 10, "magnetic_order": "none"}, "notes_on_the_results": {"notes": ["The remaining notes are on the crystal's structure and ground state.", "The crystal lies 10 meV per atom above another structure of this formula, one from Alexandria in space group Pca2_1.", "At its size, the gap in r²SCAN is typically 20 to 40% too narrow, by our tests, and can be under half the real one."]}, "run_times": {"this_property": ["Our DFT code, r²SCAN single point with Bader charges (12 atoms, 250 k-points): 31 s on 4 vCPUs (AMD EPYC)."]}}